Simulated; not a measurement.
{"formula": "CdS", "space_group": "F-43m", "property": "a dopant's or impurity's charge states, levels and formation energy", "of": {"defect": "Rh on Cd's site"}, "series": ["Guests on Cd's site in CdS (F-43m)", "Rh on Cd's site in different crystals"], "results": {"r²SCAN": {"method": {"name": "r²SCAN supercell at one k-point, searched from several starting structures in PBEsol, corrected for its size, and set against HSE06's band edges, with the energies of the states that are stable or nearly so from a larger supercell of 128 atoms", "program": "VASP 6.6.1 for the supercells and the alignment of the band edges, and our DFT code for the host's permittivities, gap in HSE06 and competing phases, with our own scripts for the search, the relaxations and the size correction", "known_error": "As it's run here, against 33 measured levels of 4d and 5d metals on a site (21 in Si or Ge), this method was 0.18 eV off on average, or 14% of the gap (35% at worst), and mostly too high, where guessing mid-gap is 26% off. Any that it didn't find in the gap (5) count as at its edge. That passed our mark. The tests of the method as it's run here weren't blind: the calculation, and our rules for which values count, were refined after results on those cases had been seen, though nothing was fitted to them. Formation energies were checked only for 8 interstitial 3d metals in Si, and were 0.43 eV (16%) from measured ones on average, and mostly too low.", "formation_energies": "They are VASP's, all raised by 0.02 eV, which is our DFT code's difference from it on single points at a charge of 0, each with its own elements. That is because VASP's PAW files here are lighter."}, "values": {"host_band_gap_in_HSE06_eV": 2.11, "stable_charges": [2, 1, 0], "transition_levels": [{"charges": "+2/+1", "above_valence_band_eV": 0.3, "below_conduction_band_eV": 1.81}, {"charges": "+1/0", "above_valence_band_eV": 0.72, "below_conduction_band_eV": 1.39}], "formation_energy_with_fermi_level_at_valence_band_top_eV": {"+3": 0.91, "+2": 0.8, "+1": 1.1, "0": 1.82, "-1": 4.08}, "formation_energy_with_fermi_level_in_mid_gap_eV": 1.82, "growth_for_these_energies": {"favours_the_defect": "most", "chemical_potentials_from_elements_at_0_K_eV": {"Rh": -0.25, "Cd": -0.72}, "in_equilibrium_with": ["solid Rh₁₇S₁₅ from the Materials Project", "solid Rh₃S₄ from the Materials Project"]}, "unpaired_electrons": {"+2": 1, "+1": 2, "0": 3}, "capture_of_a_carrier": {"charge_before": 1, "captures": "electron", "zero_phonon_line_eV": 1.39, "relaxation_energy_eV": 0.35, "mean_phonon_energy_meV": 33, "huang_rhys_factor": 10.6, "classical_barrier_to_nonradiative_capture_eV": 0.76, "emission_peak_if_radiative_eV": 1.04, "emission_width_at_300_K_eV": 0.34}}, "bader_charges": {"method": "Bader's partition of r²SCAN's density in our DFT code, on VASP's structures and spins, in units of e. They are usually much smaller than formal charges.", "by_the_cell's_charge": {"+2": {"guest": 0.66, "atom_that_it_replaces": 0.94, "nearest_neighbours": [{"element": "S", "count": 4, "mean_charge": -0.67, "in_the_perfect_crystal": -0.94}]}, "+1": {"guest": 0.65, "atom_that_it_replaces": 0.94, "nearest_neighbours": [{"element": "S", "count": 4, "mean_charge": -0.76, "in_the_perfect_crystal": -0.94}]}, "0": {"guest": 0.63, "atom_that_it_replaces": 0.94, "nearest_neighbours": [{"element": "S", "count": 4, "mean_charge": -0.86, "in_the_perfect_crystal": -0.94}]}}}, "second_code": {"method": "Our DFT code repeated the stable states in r²SCAN as single points on VASP's structures and spins, with its own PAW files and its own energies of the elements. It then searched each for a lower electronic state, with the spin free and the atoms held. The structures, the band edges, any change in a larger supercell and any hydrogen-like estimate are taken from the first calculation, so those aren't checked.", "levels_above_valence_band": {"(+2/+1)": {"VASP_eV": 0.3, "dft_eV": 0.31, "difference_as_percent_of_the_gap": 0.3}, "(+1/0)": {"VASP_eV": 0.72, "dft_eV": 0.71, "difference_as_percent_of_the_gap": -0.7}}, "formation_energy_from_the_elements_in_mid_gap": {"VASP_eV": 2.26, "dft_eV": 2.28, "difference_as_percent": 0.9}, "search_by_charge": {"+2": "It found no state more than 0.05 eV lower.", "+1": "It found no state more than 0.05 eV lower.", "0": "It found no state more than 0.05 eV lower."}}}, "HSE06": {"method": {"name": "HSE06 supercell at one k-point, with the atoms relaxed from where r²SCAN left them after a search in PBEsol, and corrected for its size, with r²SCAN's changes of energy in a larger supercell of 128 atoms", "program": "Our DFT code, after the semilocal runs in VASP 6.6.1, with our own scripts for the search, the relaxations and the size correction", "known_error": "As it's run here, against 33 measured levels of 4d and 5d metals on a site (21 in Si or Ge), this method was 0.12 eV off on average, or 10% of the gap (32% at worst), and mostly too high, where guessing mid-gap is 26% off. Any that it didn't find in the gap (6) count as at its edge. That passed our mark. The tests of the method as it's run here weren't blind: the calculation, and our rules for which values count, were refined after results on those cases had been seen, though nothing was fitted to them."}, "values": {"host_band_gap_eV": 2.11, "stable_charges": [2, 1, 0], "transition_levels": [{"charges": "+2/+1", "above_valence_band_eV": 0.1, "below_conduction_band_eV": 2.0}, {"charges": "+1/0", "above_valence_band_eV": 0.46, "below_conduction_band_eV": 1.65}], "capture_of_a_carrier": {"charge_before": 1, "captures": "electron", "zero_phonon_line_eV": 1.65, "relaxation_energy_eV": 0.47, "mean_phonon_energy_meV": 34, "huang_rhys_factor": 13.6, "classical_barrier_to_nonradiative_capture_eV": 0.73, "emission_peak_if_radiative_eV": 1.18, "emission_width_at_300_K_eV": 0.39}}}, "DD-RSH-CAM": {"method": {"name": "DD-RSH-CAM supercell at one k-point, with the atoms relaxed from where r²SCAN left them after a search in PBEsol, and corrected for its size, with r²SCAN's changes of energy in a larger supercell of 128 atoms", "program": "Our DFT code, after the semilocal runs in VASP 6.6.1, with our own scripts for the search, the relaxations and the size correction", "known_error": "As it's run here, against 31 measured levels of 4d and 5d metals on a site (21 in Si or Ge), this method was 0.17 eV off on average, or 13% of the gap (32% at worst), and mostly too high, where guessing mid-gap is 25% off. Any that it didn't find in the gap (6) count as at its edge. That passed our mark. It gave no value for 2 more. The tests of the method as it's run here weren't blind: the calculation, and our rules for which values count, were refined after results on those cases had been seen, though nothing was fitted to them."}, "values": {"host_band_gap_eV": 2.68, "stable_charges": [2, 1, 0], "transition_levels": [{"charges": "+2/+1", "above_valence_band_eV": 0.16, "below_conduction_band_eV": 2.52}, {"charges": "+1/0", "above_valence_band_eV": 0.42, "below_conduction_band_eV": 2.26}], "capture_of_a_carrier": {"charge_before": 1, "captures": "electron", "zero_phonon_line_eV": 2.26, "relaxation_energy_eV": 0.52, "mean_phonon_energy_meV": 35, "huang_rhys_factor": 14.8, "classical_barrier_to_nonradiative_capture_eV": 1.45, "emission_peak_if_radiative_eV": 1.74, "emission_width_at_300_K_eV": 0.41}}}}, "agreement": "The functionals r²SCAN, HSE06 and DD-RSH-CAM agree that this defect can turn positive (a donor level), and that it is stable at a charge of +2, +1 and 0. A level counts here however deep it is, and needn't dope the crystal. Of the levels that can be compared, (+1/0) differs most: r²SCAN, HSE06 and DD-RSH-CAM put it 34%, 22% and 16% of the way up their gaps, and differ by 18% of the gap. These results aren't independent: the hybrids start from r²SCAN's structures and spins, or from each other's, and try no other charge, and r²SCAN takes HSE06's band edges.", "formation_energy_from_the_elements_in_mid_gap": {"about": "The guest comes from its element at 0 K, and any atom that it replaces returns to its own, so no compound limits their chemical potentials. The Fermi level is in the middle of HSE06's gap, and each method has its own lowest charge there. The elements have r²SCAN's structures and magnetic orders in each method, but for weak moments and moves worth under 0.05 eV, and any change that r²SCAN found in a larger supercell is added in each. Unless it's noted otherwise, the r²SCAN and rev-vdW-DF2 values are VASP's, shifted by our DFT code's difference from it on single points in r²SCAN. The HSE06 value comes from the same code and supercells as its levels, with no dispersion forces. The rev-vdW-DF2 value comes from single points in VASP on r²SCAN's structures and spins, at each charge within 0.5 eV of the lowest in r²SCAN. HSE06's and rev-vdW-DF2's formation energies haven't been checked against measurements. HSE06's value rests on elemental Rh, and a hybrid is poorly suited to a metal with partly filled d bands.", "r²SCAN": {"program": "VASP, shifted towards our DFT code", "charge": 0, "energy_eV": 2.28}, "HSE06": {"program": "our DFT code", "charge": 0, "energy_eV": 1.75, "by_charge_with_fermi_level_at_valence_band_top_eV": {"+2": 1.19, "+1": 1.29, "0": 1.75}}, "rev-vdW-DF2": {"program": "VASP, shifted towards our DFT code", "charge": 0, "energy_eV": 2.53}, "agreement": {"on_the_sign": "they agree", "spread_eV": 0.78, "spread_as_percent_of_the_mean_size": 36}}, "explaining_quantities": {"about": "These are for the first supercell, and the charges that came out stable, except those whose energy is only an estimate. Each functional relaxes from the last one's structure, and stops once it's predicted to gain under 8 meV more (16 in r²SCAN, after its first step), so distances may be a few hundredths of an Å off its own minimum, or still the last one's. One k-point can split bonds that should be equal, by as much as 6% for a soft centre in a narrow gap, and so a splitting of that size doesn't show a real distortion. A guest's move off its site may be false too. Orbitals are Kohn–Sham ones at the supercell's one k-point, which misses the band edges, and count from that functional's own valence-band top with no correction for the cell's charge, so they aren't transition levels. The nearest atoms needn't all be bonded.", "host_band_edges_on_r²SCAN's_structure_with_the_mean_potentials_aligned": {"r²SCAN": {"valence_band_top_eV": 0.0, "conduction_band_bottom_eV": 1.53}, "HSE06": {"valence_band_top_eV": -0.39, "conduction_band_bottom_eV": 1.72}}, "host_static_permittivity_in_r²SCAN_principal_values": [9.1, 9.1, 9.1], "r²SCAN": {"moments_and_shares": "within VASP's atomic spheres", "nearest_atoms_of_the_replaced_atom_Å": {"S": [2.54, 2.54, 2.55, 2.55]}, "by_charge": {"+2": {"no_atom_moved_in_this_functional": true, "nearest_atoms_Å": {"S": [2.26, 2.26, 2.28, 2.29]}, "guest_off_its_site_Å": 0.02, "largest_move_of_a_host_atom_Å": 0.3, "the_cell's_moment_μB": 1, "moment_on_the_guest_μB": 0.55, "highest_filled_orbital": {"eV": 0.03, "percent_on_the_guest": 45}, "lowest_empty_orbital": {"eV": 0.54, "percent_on_the_guest": 51}}, "+1": {"nearest_atoms_Å": {"S": [2.31, 2.31, 2.38, 2.38]}, "guest_off_its_site_Å": 0.03, "largest_move_of_a_host_atom_Å": 0.25, "the_cell's_moment_μB": 2, "moment_on_the_guest_μB": 1.25, "highest_filled_orbital": {"eV": 0.22, "percent_on_the_guest": 45}, "lowest_empty_orbital": {"eV": 0.63, "percent_on_the_guest": 50}}, "0": {"nearest_atoms_Å": {"S": [2.42, 2.42, 2.42, 2.42]}, "guest_off_its_site_Å": 0.04, "largest_move_of_a_host_atom_Å": 0.15, "the_cell's_moment_μB": 3, "moment_on_the_guest_μB": 1.95, "highest_filled_orbital": {"eV": 0.44, "percent_on_the_guest": 43}, "lowest_empty_orbital": {"eV": 1.73, "percent_on_the_guest": 73}}}}, "HSE06": {"moments_and_shares": "Hirshfeld's and Voronoi's, in our DFT code", "nearest_atoms_of_the_replaced_atom_Å": {"S": [2.54, 2.54, 2.55, 2.55]}, "by_charge": {"+2": {"nearest_atoms_Å": {"S": [2.26, 2.26, 2.28, 2.3]}, "guest_off_its_site_Å": 0.07, "largest_move_of_a_host_atom_Å": 0.33, "the_cell's_moment_μB": 1, "moment_on_the_guest_μB": 0.56, "highest_filled_orbital": {"eV": -0.17, "percent_on_the_guest": 22}, "lowest_empty_orbital": {"eV": 1.17, "percent_on_the_guest": 38}}, "+1": {"nearest_atoms_Å": {"S": [2.3, 2.3, 2.39, 2.39]}, "guest_off_its_site_Å": 0.02, "largest_move_of_a_host_atom_Å": 0.27, "the_cell's_moment_μB": 2, "moment_on_the_guest_μB": 1.29, "highest_filled_orbital": {"eV": 0.04, "percent_on_the_guest": 24}, "lowest_empty_orbital": {"eV": 1.24, "percent_on_the_guest": 40}}, "0": {"nearest_atoms_Å": {"S": [2.43, 2.43, 2.43, 2.43]}, "guest_off_its_site_Å": 0.03, "largest_move_of_a_host_atom_Å": 0.13, "the_cell's_moment_μB": 3, "moment_on_the_guest_μB": 2.08, "highest_filled_orbital": {"eV": 0.23, "percent_on_the_guest": 21}, "lowest_empty_orbital": {"eV": 2.55, "percent_on_the_guest": 53}}}}, "DD-RSH-CAM": {"moments_and_shares": "Hirshfeld's and Voronoi's, in our DFT code", "nearest_atoms_of_the_replaced_atom_Å": {"S": [2.54, 2.54, 2.55, 2.55]}, "by_charge": {"+2": {"nearest_atoms_Å": {"S": [2.25, 2.25, 2.28, 2.29]}, "guest_off_its_site_Å": 0.08, "largest_move_of_a_host_atom_Å": 0.35, "the_cell's_moment_μB": 1, "moment_on_the_guest_μB": 0.69, "highest_filled_orbital": {"eV": -0.2, "percent_on_the_guest": 1}, "lowest_empty_orbital": {"eV": 1.71, "percent_on_the_guest": 37}}, "+1": {"nearest_atoms_Å": {"S": [2.31, 2.31, 2.4, 2.4]}, "guest_off_its_site_Å": 0.02, "largest_move_of_a_host_atom_Å": 0.26, "the_cell's_moment_μB": 2, "moment_on_the_guest_μB": 1.56, "highest_filled_orbital": {"eV": -0.15, "percent_on_the_guest": 13}, "lowest_empty_orbital": {"eV": 1.54, "percent_on_the_guest": 34}}, "0": {"nearest_atoms_Å": {"S": [2.46, 2.46, 2.46, 2.46]}, "guest_off_its_site_Å": 0.03, "largest_move_of_a_host_atom_Å": 0.1, "the_cell's_moment_μB": 3, "moment_on_the_guest_μB": 2.26, "highest_filled_orbital": {"eV": 0.05, "percent_on_the_guest": 9}, "lowest_empty_orbital": {"eV": 3.46, "percent_on_the_guest": 33}}}}}, "structure": {"host": {"relaxed_in": "r²SCAN", "relaxed_by": "our DFT code", "cell": {"a": 5.878}, "sites": [["Cd", "4a", 0, 0, 0], ["S", "4c", 0.25, 0.25, 0.25]], "starting_structure": "a measured one from the Crystallography Open Database"}, "defect_in_r²SCAN": {"supercell_vectors_Å": [[-8.816, 0.0, 8.816], [0.0, 8.816, 8.816], [-8.816, 8.816, 0.0]], "the_16_nearest_atoms_from_the_guest_by_charge_Å": {"+2": [["S", 1.31, -1.31, -1.3], ["S", -1.3, -1.31, 1.31], ["S", 1.35, 1.23, 1.36], ["S", -1.36, 1.24, -1.37], ["Cd", -2.96, 2.91, 0.03], ["Cd", 0.03, 2.91, -2.96], ["Cd", 2.96, 2.92, -0.04], ["Cd", -0.04, 2.92, 2.96], ["Cd", -2.94, -2.94, -0.05], ["Cd", -0.05, -2.95, -2.95], ["Cd", 2.94, -2.96, 0.05], ["Cd", 0.05, -2.96, 2.95], ["Cd", 2.96, 0.04, -2.96], ["Cd", -2.96, 0.04, 2.96], ["Cd", 2.97, -0.09, 2.97], ["Cd", -2.98, -0.07, -2.98]], "+1": [["S", 1.29, -1.39, -1.31], ["S", -1.3, -1.4, 1.3], ["S", -1.35, 1.4, -1.37], ["S", 1.36, 1.4, 1.36], ["Cd", -2.9, 0.02, 2.89], ["Cd", 2.9, 0.04, -2.91], ["Cd", 2.93, 0.04, 2.92], ["Cd", -2.92, 0.04, -2.93], ["Cd", 2.93, -2.92, 0.05], ["Cd", -0.06, -2.93, -2.94], ["Cd", -2.93, -2.94, -0.06], ["Cd", 0.05, -2.94, 2.94], ["Cd", -2.92, 2.97, 0.0], ["Cd", 2.93, 2.98, -0.02], ["Cd", -0.01, 2.98, 2.93], ["Cd", 0.01, 2.98, -2.95]], "0": [["S", 1.4, -1.38, -1.4], ["S", -1.39, 1.41, -1.38], ["S", -1.41, -1.38, 1.4], ["S", 1.39, 1.42, 1.38], ["Cd", 2.93, -2.89, -0.01], ["Cd", -0.01, -2.89, 2.93], ["Cd", 0.0, -2.88, -2.93], ["Cd", -2.93, -2.88, 0.0], ["Cd", 2.91, 0.05, 2.91], ["Cd", -2.92, 0.05, -2.92], ["Cd", -2.92, 0.04, 2.92], ["Cd", 2.92, 0.04, -2.92], ["Cd", 0.0, 2.95, 2.91], ["Cd", 2.91, 2.95, 0.0], ["Cd", -0.01, 2.95, -2.91], ["Cd", -2.91, 2.95, -0.01]]}}}, "notes": {"on all the methods": ["Charges from +3 to −3 were calculated, in a supercell of 54 atoms whose images lie 12.5 Å apart. There, at one mean-value k-point, away from Γ, VASP relaxed 66 defect structures with PBEsol, and then, with r²SCAN, the best at each charge that the defect held. A relaxation stops, often at its first step in the second functional, once it is predicted to gain under 4 meV more in the first or 8 meV in the second (16 after its first step), and that gain is counted. One that runs out of steps may have up to 50 meV left. The size correction (after Kumagai and Oba) uses a static permittivity of 9.1. Of the structures in PBEsol, 28 began from random distortions, at charges of +3, +2, +1, 0 and −1. Where PBEsol left other forms near the best there, the lowest few were relaxed in r²SCAN too. Last, one in PBEsol began from the best structure of a nearby charge. That stage, with its finds carried to nearby charges, lowered the first supercell's own state by 0.06 eV at +1.", "Only the nearest neighbours are listed, so longer bonds may be left out.", "Every value leaves out spin–orbit coupling, which in r²SCAN narrows the host's gap by 0.02 eV (1%).", "The host was relaxed with its symmetry kept. On a coarser k-mesh that both codes took, VASP's gap with the supercell's PAW files differs from our DFT code's in HSE06 by −0.006 eV (−0.3%), and in DD-RSH-CAM by +0.008 eV (+0.3%).", "DD-RSH-CAM's share of exact exchange comes from the electronic permittivity in r²SCAN, and wasn't made self-consistent. Fitted to the screening in the random-phase approximation on r²SCAN's bands, its inverse range is 1.23 Å⁻¹.", "The search can still miss a lower structure. In 91 settled defects of a random sample, twelve further random starting structures at each charge that they held lowered the least energy at some Fermi level by over 0.1 eV in 11, in r²SCAN's first supercell. The median of those falls was 0.4 eV (17% of the gap), and the largest 1.9 eV. Counting unstable charges too, 27 of 424 states fell by over 0.1 eV. This record's values include no such further random structures.", "At a charge of +1, the stage with random starts replaced the search's earlier state, for a gain of under 0.5 eV. That earlier state didn't go on to any larger supercell or hybrid, where it could be the lower. ", "To scale any error here, 0.1 eV is 4.7% of this crystal's gap in HSE06. The tests and other runs of ours that the methods' notes cite mostly used earlier builds of the programs."], "on r²SCAN": ["Aligned by the mean electrostatic potential, HSE06's valence-band top lies 0.39 eV below r²SCAN's, and its conduction-band bottom 0.19 eV above r²SCAN's, whose gap is 1.53 eV with the supercell's settings. Unless it is said below, a deep level stays put while those edges move, so its depth changes by that edge's shift.", "With r²SCAN, VASP also relaxed the states that are stable or nearly so in a larger supercell, of 128 atoms whose images lie 16.6 Å apart, and corrected them likewise. That changed their energies by −0.10 eV at +3, −0.01 eV at +2, +0.02 eV at +1, −0.01 eV at 0 and +0.02 eV at −1. The results include those changes, while the structures and the relaxation that follows a capture are the first cell's. Any other charge takes the change of the nearest one that was repeated. Counting from the valence-band top, the first cell alone gave (+2/+1) at 0.28 eV; (+1/0) at 0.75 eV.", "No negative state was found to be stable in the gap (though the crossing (0/−1) lies only 0.15 eV inside the conduction band).", "At a charge of +1, with two unpaired electrons and 74% of the atoms' spin on one Rh, it has 4 S at 2.31 to 2.38 Å, where Cd had 4 S at 2.55 Å. At a charge of 0, with three unpaired electrons and 77% of the atoms' spin on one Rh, it has 4 S at 2.42 Å, where Cd had 4 S at 2.55 Å. At a charge of +2, with one unpaired electron and 69% of the atoms' spin on one Rh, it has 4 S at 2.26 to 2.29 Å, where Cd had 4 S at 2.55 Å.", "At a charge of +1 the defect can capture an electron from the conduction-band bottom, which frees 1.39 eV. The atoms then move, by 2.6 amu^½ Å in mass-weighted distance, and give 0.35 eV to phonons, so the emission peaks at 1.04 eV. Of that relaxation, 0.11 eV is the correction for the cell's size, mostly for the ions' polarisation beyond it. The motion and its forces are only those within the cell. By the forces that set off that motion, the phonons' mean energy is 33 meV, and so the Huang–Rhys factor is 11. That makes the band 0.25 eV wide at half its height in the cold, and 0.34 eV at 300 K. The two states' parabolas cross 0.76 eV up, which is the classical barrier to capture without light. Any error in HSE06's gap passes into these energies. Stiff modes rule the phonons' mean energy, so the Huang–Rhys factor is a lower bound. This isn't the light of a transition within Rh's own d or f shells, which wasn't calculated. In our tests of an earlier version of this method in GaN, emission peaks were 0.15 to 0.9 eV too low, or 4 to 26% of its gap.", "Where Rh has a partly filled d or f shell, its levels are less sure, since r²SCAN misplaces such a shell.", "With the Fermi level at the valence-band top, the formation energy is 7.39 eV at a charge of −2 and 10.85 eV at −3. By these runs those charges are never stable, and in a larger cell the defect may not keep them.", "At a charge of +3, where it isn't stable, the last carriers may be the band's own, which only so small a cell holds near the defect. The size correction reaches 1.6 eV in the first supercell, so the energy at a charge of +3 is less sure. The level (+2/+1) lies inside r²SCAN's own valence band, and would leave the gap if it moved with that edge to HSE06's.", "The chemical potentials rest on energies at 0 K in r²SCAN, by our DFT code, of the elements, the host and any competing phases, each relaxed within its symmetry and searched for lower magnetic states in small cells. Those phases were picked from lists of known and predicted crystals by earlier calculations and learned potentials' estimates, so one may have been missed. Unmeasured cells that seem to be only the host with a little of the guest weren't counted."], "on HSE06": ["Our DFT code then relaxed the perfect cell and nine of the defect's structures in HSE06, on the same lattice. The perfect cell's atoms hardly moved. The valence-band top is the perfect cell's highest level, moved by HSE06's step from its k-point to the true top, and the gap of 2.1 eV is HSE06's by our DFT code.", "At each structure's end our DFT code searched for a lower electronic state, with the net spin free. The atoms were held in that search, so it can miss a state that is lower only once they have moved. At a charge of −3 it found a state 0.07 eV lower, with a net moment of 0.0 μB, which isn't counted, since a carrier is in a band or a wide orbital there, which gains too much by exchange with itself in so small a cell.", "With r²SCAN, VASP also relaxed the states that are stable or nearly so in a larger supercell, of 128 atoms whose images lie 16.6 Å apart, and corrected them likewise. That changed their energies by −0.10 eV at +3, −0.01 eV at +2, +0.02 eV at +1, −0.01 eV at 0 and +0.02 eV at −1. HSE06 wasn't run in that cell, and its energies at those charges are given the same changes. Any other charge takes the change of the nearest one that was repeated.", "As the Fermi level rises through the gap, the defect's charge goes from +2 to +1, then 0. (+2/+1) lies 0.10 eV above the valence-band top and 2.00 eV below the conduction-band bottom. (+1/0) lies 0.46 eV above the valence-band top and 1.65 eV below the conduction-band bottom. No negative state was found to be stable in the gap (though the crossing (0/−1) lies only 0.16 eV inside the conduction band).", "Counting from the valence-band top, the study from r²SCAN's energies, in the same gap, has (+2/+1) at 0.30 eV; (+1/0) at 0.72 eV.", "At a charge of +1, with two unpaired electrons and 63% of the atoms' spin on one Rh, it has 4 S at 2.30 to 2.39 Å, where Cd had 4 S at 2.55 Å. At a charge of +2, with one unpaired electron and 55% of the atoms' spin on one Rh, it has 4 S at 2.26 to 2.30 Å, where Cd had 4 S at 2.55 Å. At a charge of 0, with three unpaired electrons and 69% of the atoms' spin on one Rh, it has 4 S at 2.43 Å, where Cd had 4 S at 2.55 Å.", "In HSE06 some of the charge is in a band at a charge of −2, so that state is left out.", "The defect's own relaxation in HSE06 gained 0.04 eV at +3, 0.02 eV at +2, 0.01 eV at +1, 0.00 eV at 0, 0.03 eV at −1 and 0.02 eV at −3.", "At a charge of +1 the defect can capture an electron from the conduction-band bottom, which frees 1.65 eV. The atoms then move, by 2.8 amu^½ Å in mass-weighted distance, and give 0.47 eV to phonons, so the emission peaks at 1.18 eV. Of that relaxation, 0.12 eV is the correction for the cell's size, mostly for the ions' polarisation beyond it. The motion and its forces are only those within the cell. By the forces that set off that motion, the phonons' mean energy is 34 meV, and so the Huang–Rhys factor is 14. That makes the band 0.30 eV wide at half its height in the cold, and 0.39 eV at 300 K. The two states' parabolas cross 0.73 eV up, which is the classical barrier to capture without light. Any error in HSE06's gap passes into these energies. Stiff modes rule the phonons' mean energy, so the Huang–Rhys factor is a lower bound. This isn't the light of a transition within Rh's own d or f shells, which wasn't calculated. This hybrid's light, as it's calculated here, wasn't checked against measurement.", "Where Rh has a partly filled d or f shell, its levels are less sure, since its starting structures and spins come from semilocal functionals, and a hybrid too can misplace such a shell. That near the valence-band top, and at so high a charge, (+2/+1) may not lie in the gap at all, given the error of the correction for the cell's size."], "on DD-RSH-CAM": ["Our DFT code then relaxed the perfect cell and nine of the defect's structures in DD-RSH-CAM, on the same lattice. The perfect cell's atoms hardly moved. The valence-band top is the perfect cell's highest level, moved by DD-RSH-CAM's step from its k-point to the true top, and the gap of 2.7 eV is DD-RSH-CAM's by our DFT code. DD-RSH-CAM's share of exact exchange falls from 100% at short range to 18% at long range, which is the inverse of the crystal's electronic permittivity, and is half way between at 0.4 Å.", "At each structure's end our DFT code searched for a lower electronic state, with the net spin free. The atoms were held in that search, so it can miss a state that is lower only once they have moved. For the states that count it found none more than 0.03 eV lower.", "With r²SCAN, VASP also relaxed the states that are stable or nearly so in a larger supercell, of 128 atoms whose images lie 16.6 Å apart, and corrected them likewise. That changed their energies by −0.10 eV at +3, −0.01 eV at +2, +0.02 eV at +1, −0.01 eV at 0 and +0.02 eV at −1. DD-RSH-CAM wasn't run in that cell, and its energies at those charges are given the same changes. Any other charge takes the change of the nearest one that was repeated.", "As the Fermi level rises through the gap, the defect's charge goes from +2 to +1, then 0. (+2/+1) lies 0.16 eV above the valence-band top and 2.52 eV below the conduction-band bottom. (+1/0) lies 0.42 eV above the valence-band top and 2.26 eV below the conduction-band bottom. No negative state was found to be stable in the gap (though the crossing (0/−1) lies only 0.05 eV inside the conduction band).", "Counting from the valence-band top, the study from r²SCAN's energies, in HSE06's gap of 2.1 eV, has (+2/+1) at 0.30 eV; (+1/0) at 0.72 eV. That puts (+2/+1) 1.81 eV and (+1/0) 1.39 eV below HSE06's conduction-band bottom.", "At a charge of +1, with two unpaired electrons and 75% of the atoms' spin on one Rh, it has 4 S at 2.31 to 2.40 Å, where Cd had 4 S at 2.55 Å. At a charge of +2, with one unpaired electron and 67% of the atoms' spin on one Rh, it has 4 S at 2.25 to 2.29 Å, where Cd had 4 S at 2.55 Å. At a charge of 0, with three unpaired electrons and 75% of the atoms' spin on one Rh, it has 4 S at 2.46 Å, where Cd had 4 S at 2.55 Å.", "In DD-RSH-CAM some of the charge is in a band at a charge of −2, so that state is left out.", "The defect's own relaxation in DD-RSH-CAM gained 0.07 eV at +3, 0.03 eV at +2, 0.01 eV at +1, 0.02 eV at 0, 0.09 eV at −1 and 0.16 eV at −3.", "At a charge of +1 the defect can capture an electron from the conduction-band bottom, which frees 2.26 eV. The atoms then move, by 2.9 amu^½ Å in mass-weighted distance, and give 0.52 eV to phonons, so the emission peaks at 1.74 eV. Of that relaxation, 0.12 eV is the correction for the cell's size, mostly for the ions' polarisation beyond it. The motion and its forces are only those within the cell. By the forces that set off that motion, the phonons' mean energy is 35 meV, and so the Huang–Rhys factor is 15. That makes the band 0.32 eV wide at half its height in the cold, and 0.41 eV at 300 K. The two states' parabolas cross 1.4 eV up, which is the classical barrier to capture without light. Any error in DD-RSH-CAM's gap passes into these energies. Stiff modes rule the phonons' mean energy, so the Huang–Rhys factor is a lower bound. This isn't the light of a transition within Rh's own d or f shells, which wasn't calculated. This hybrid's light, as it's calculated here, wasn't checked against measurement.", "Where Rh has a partly filled d or f shell, its levels are less sure, since its starting structures and spins come from semilocal functionals, and a hybrid too can misplace such a shell. That near the valence-band top, and at so high a charge, (+2/+1) may not lie in the gap at all, given the error of the correction for the cell's size."]}, "run_times": ["HSE06 single point, with a search for lower states, in our DFT code, 2 runs (54 atoms): 304 to 487 s each on 8 vCPUs (Intel Xeon).", "HSE06 relaxation, with a search for lower states, in our DFT code, 10 runs (54 atoms): 259 to 3,434 s each on 8 vCPUs (AMD EPYC, Intel Xeon).", "HSE06 band edges of the host in our DFT code (2 atoms): 31 s on 16 vCPUs (Intel Xeon).", "DD-RSH-CAM single point, with a search for lower states, in our DFT code, 2 runs (54 atoms): 576 to 670 s each on 8 vCPUs (Intel Xeon).", "DD-RSH-CAM relaxation, with a search for lower states, in our DFT code, 11 runs (54 atoms): 245 to 4,087 s each on 8 vCPUs (AMD EPYC, Intel Xeon).", "DD-RSH-CAM band edges of the host in our DFT code (2 atoms): 38 s on 16 vCPUs (Intel Xeon).", "HSE06 single point of a reference in our DFT code, 2 runs (1 to 2 atoms): 16 to 22 s each on 8 vCPUs (AMD EPYC).", "r²SCAN single point, with a search for lower states, in our DFT code, 4 runs (54 atoms): 69 to 94 s each on 8 vCPUs (AMD EPYC, Intel Xeon).", "r²SCAN single point of a reference in our DFT code, 2 runs (1 to 2 atoms): 5 to 8 s each on 8 vCPUs (AMD EPYC, Intel Xeon)."]}